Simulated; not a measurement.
{"title": "First ligand exchange, on β-Si₃N₄(0001) with 6.0 NH₂ and 6.0 NH per nm²: W(NtBu)₂(NMe₂)₂ binds at N–H and loses NMe₂ as HNMe₂", "sort": "first ligand exchange", "process": "Steps of this sort occur in a precursor's half-cycle of atomic layer deposition. These molecules and this surface are one of many combinations that were calculated for comparison, and need not be a working process.", "equation": "N–H* + W(NtBu)₂(NMe₂)₂ → N–W(NtBu)₂(NMe₂)* + HNMe₂", "notation": "A star marks what is bound to the surface. NtBu is tert-butylimido and NMe₂ is dimethylamido.", "surface": "β-Si₃N₄(0001) with 6.0 NH₂ and 6.0 NH per nm²", "molecules": ["W(NtBu)₂(NMe₂)₂, bis(tert-butylimido)bis(dimethylamido)tungsten (BTBMW)", "HNMe₂, dimethylamine"], "series": [{"series": "on several surfaces: W(NtBu)₂(NMe₂)₂ binds at X–H and loses NMe₂ as HNMe₂", "what_changes": "the surface", "here": "β-Si₃N₄(0001) with 6.0 NH₂ and 6.0 NH per nm²"}, {"series": "on β-Si₃N₄(0001) with 6.0 NH₂ and 6.0 NH per nm²: M(NtBu)₂(NMe₂)₂ binds at N–H and loses NMe₂ as HNMe₂", "what_changes": "the central atom M", "here": "W"}], "method": {"slab": "The slab was cut from the bulk crystal, with five atomic planes. Its lowest layers are held at the bulk's places, and their cut bonds are capped with H. Its top was annealed with the learned potential PET-MAD-S 1.6, and r²SCAN+rVV10 then chose among several forms. The cell has r²SCAN+rVV10's own lattice constants. The crystal's own narrow channels run straight through the slab, to its held back. For this record DFT relaxed all but the 60 held atoms of the slab's 159 (Si₄₅N₆₉H₄₅), in a periodic cell of 13.16 by 13.16 Å at 120° (1.50 nm²) that is 30 Å high.", "dft": "Plane-wave PAW DFT in our DFT code, with a cutoff of 510 eV (around which the plane waves fade out), the Γ point alone, Gaussian smearing of 0.01 eV and a dipole correction. Each gas is one molecule in a box, at the same cutoff. Structures were converged on r²SCAN+rVV10's own forces, to 0.03 eV/Å unless a doubt says otherwise, by our optimiser, in which a learned potential only chooses the next point. Each energy is then a single point with a search for lower electronic states, magnetic ones included. The values in HSE06-D3(BJ), rev-vdW-DF2, RPBE and ωB97M-V are such single points on r²SCAN+rVV10's structures, and not those methods' own minima or saddles. RPBE has no dispersion term, so can put a state that dispersion binds, as it does a large adsorbed molecule, far too high.", "search": "Paths were searched with the potential PET-MAD (PET-MAD-S 1.6, learned from r²SCAN without spin), with D3(BJ) added. From 18 choices of reacting atoms it relaxed 224 poses with the bonds half made, tried to climb from 32 of them to saddles, and drove the bonds from 20 other starts, and found 39 paths, repeats included. The choices were of these sorts: at an NH₂ bonded to one Si, with that group's own hydrogen; at an NH bonded to two Si, with that group's own hydrogen; at an NH₂ bonded to one Si, with the proton of a neighbour, an NH bonded to two Si; at an NH bonded to two Si, with the proton of a neighbour, an NH₂ bonded to one Si; at an NH bonded to two Si, with that group's own hydrogen, from a start that also touches an NH₂ bonded to one Si; at an NH₂ bonded to one Si, with that group's own hydrogen, from a start that also touches an NH bonded to two Si; at an NH₂ bonded to one Si, with that group's own hydrogen, from a start that also touches an NH₂ bonded to one Si. A second learned potential made 187 further searches for saddles and relaxed 200 poses of the adsorbed gas. The path that is given began as the second potential's proposal. 6 of the lowest paths were then tried in DFT. The record gives one that runs downhill from the gas if there is one, and otherwise the lowest, preferring those without side reactions. Each saddle has a negative curvature in DFT, and was followed down on both sides. A lower path, or another reaction altogether, may exist. Any barrier between the gas and the path's start wasn't searched for in DFT.", "zero_point_terms": "They are harmonic, from the vibrations of 15 atoms at and around the reacting bonds, with all the others held. Each is for r²SCAN+rVV10's own states, and needn't suit a method whose value is between others. None is given for a value whose free molecule isn't wholly among those atoms.", "warnings": "The optimiser's points go through the program's interface for dynamics, which can warn of a trajectory's energy whenever the search jumps to an unrelated structure. A real change of electronic state at a given structure shows against its single point, and is then listed as a doubt."}, "known_errors": ["This sort of step missed our check against measurements. Against 4 measured apparent activation energies, of silanes with silica's OH and of water with Al–CH₃, with zero-point terms added, r²SCAN+rVV10 was off by 0.27 eV on average (31% of their mean size), and too low in 2. On the same structures the error was 0.26 eV (30%) in HSE06-D3(BJ), 0.28 eV (33%) in rev-vdW-DF2, 0.48 eV (56%) in RPBE. Of 5 differences over 0.3 eV between those cases, r²SCAN+rVV10 had the right sign in 3, and was off by 0.45 eV (55%) on average. One reference was measured in supercritical CO₂, and one is our slope through two measured rates. No barrier of a metal precursor, or on a nitride, was checked. As a rough test of energies, one molecule's ligand exchanges in r²SCAN+rVV10 released this share of a whole cycle's measured heat, which includes the film's condensation: 72% for Al₂O₃.", "In 97 random steps of this kind, searched with one potential, a second search with twice the tries found a path more than 0.1 eV lower, or one with no barrier, in 16, where barriers averaged 0.9 eV. Three slower ones hadn't ended, and neither search can find a mechanism that wasn't among its routes.", "On our structures, mostly of non-metals, VASP's single points repeated 133 of r²SCAN+rVV10's barriers to 0.008 eV on average (1% of their mean size), and 159 reaction energies to 0.012 eV (1%). A finer k-mesh moved such values by under 0.01 eV on average (under 1%), and by 0.17 eV at most.", "Energies are electronic ones, extrapolated to no smearing, with no zero-point, thermal or entropy terms and no spin–orbit coupling. They hold for this slab and coverage, and the slab's size wasn't varied for this case."], "reacting_bonds": {"site_and_mechanism": "at an NH₂ bonded to one Si, with that group's own hydrogen, from a start that also touches an NH₂ bonded to one Si (as the search began, since a pair that it drew together doesn't meet on the path)", "bonds_to_form": ["H147–N199", "W160–N143"], "bonds_to_break": ["N143–H147"], "pairs_that_the_search_drew_together": ["W160–N134"], "bonds_free_to_break_or_stay": ["W160–N199"]}, "outcome": "One saddle was found on the path.", "values": [{"quantity": "barrier", "definition": "The energy of the saddle less that of the adsorbed complex. The path itself starts 0.31 eV above the latter, and no barrier between those two was calculated.", "eV": {"r²SCAN+rVV10": 0.9, "HSE06-D3(BJ)": 0.94, "rev-vdW-DF2": 0.99, "RPBE": 1.99, "ωB97M-V": 1.0}, "agreement": "The slab's 4 methods with dispersion span 0.10 eV, or 11% of r²SCAN+rVV10's value.", "zero_point_term_to_add_eV": {"r²SCAN+rVV10": -0.11}}, {"quantity": "saddle's energy from the gas", "definition": "The energy of the saddle less that of the reactants apart. It's negative where the saddle lies below the gas's level.", "eV": {"r²SCAN+rVV10": 0.07, "HSE06-D3(BJ)": 0.03, "rev-vdW-DF2": 0.31, "RPBE": 2.54, "ωB97M-V": 0.1}, "agreement": "The slab's 4 methods with dispersion agree on the sign, and span 0.28 eV. RPBE, without dispersion, has the same sign as r²SCAN+rVV10."}, {"quantity": "reverse barrier", "definition": "The energy of the saddle less that of the path's end.", "eV": {"r²SCAN+rVV10": 0.69, "HSE06-D3(BJ)": 0.73, "rev-vdW-DF2": 0.65, "RPBE": 0.59, "ωB97M-V": 0.84}, "agreement": "The slab's 4 methods with dispersion span 0.19 eV, or 28% of r²SCAN+rVV10's value.", "zero_point_term_to_add_eV": {"r²SCAN+rVV10": -0.14}}, {"quantity": "largest rise", "definition": "Each method's own largest rise from one state to a later one, between the reactants and the products, among the states that it calculated. In r²SCAN+rVV10 it's from the adsorbed complex to the saddle.", "eV": {"r²SCAN+rVV10": 0.9, "HSE06-D3(BJ)": 0.94, "rev-vdW-DF2": 0.99, "RPBE": 2.54, "ωB97M-V": 1.0}, "agreement": "The slab's 4 methods with dispersion span 0.10 eV, or 11% of r²SCAN+rVV10's value.", "zero_point_term_to_add_eV": {"r²SCAN+rVV10": -0.11}}, {"quantity": "adsorption energy", "definition": "The energy of the adsorbed complex less that of the reactants apart. It's negative where the gas binds, before it reacts. Only places near the reacting sites were searched.", "eV": {"r²SCAN+rVV10": -0.83, "HSE06-D3(BJ)": -0.91, "rev-vdW-DF2": -0.68, "RPBE": 0.55, "ωB97M-V": -0.9}, "agreement": "The slab's 4 methods with dispersion agree on the sign, and span 0.23 eV, or 28% of r²SCAN+rVV10's value. RPBE, without dispersion, has the opposite sign to r²SCAN+rVV10."}, {"quantity": "reaction energy", "definition": "The energy of the products apart less that of the reactants apart. It's negative where the step releases energy. The surface after was relaxed from this path's end, and may not be in its lowest form.", "eV": {"r²SCAN+rVV10": -0.61, "HSE06-D3(BJ)": -0.82, "rev-vdW-DF2": -0.46, "RPBE": 0.53, "ωB97M-V": -0.72}, "agreement": "The slab's 4 methods with dispersion agree on the sign, and span 0.36 eV, or 59% of r²SCAN+rVV10's value. RPBE, without dispersion, has the opposite sign to r²SCAN+rVV10."}, {"quantity": "reaction energy to the lowest product found", "definition": "The same equation's energy, to the lowest product of a separate search over sites and conformers, which a learned potential proposed and DFT relaxed. No path to that product was calculated. This case's series take this value. Its route or site, before it relaxed: at an NH₂ bonded to one Si, with that group's own hydrogen, from a start that also touches an NH₂ bonded to one Si. In it N134 is bonded to H140, H137 and Si86; N143 is bonded to H149, Si89 and W160; W160 is bonded to N179, N165, N190 and N143.", "eV": {"r²SCAN+rVV10": -0.69, "HSE06-D3(BJ)": -0.93, "rev-vdW-DF2": -0.55, "RPBE": 0.48, "ωB97M-V": -0.8}, "agreement": "The slab's 4 methods with dispersion agree on the sign, and span 0.38 eV, or 55% of r²SCAN+rVV10's value. RPBE, without dispersion, has the opposite sign to r²SCAN+rVV10."}, {"quantity": "reaction energy before anything leaves", "definition": "The energy of the path's end less that of the reactants apart.", "eV": {"r²SCAN+rVV10": -0.62, "HSE06-D3(BJ)": -0.7, "rev-vdW-DF2": -0.34, "RPBE": 1.96, "ωB97M-V": -0.74}, "agreement": "The slab's 4 methods with dispersion agree on the sign, and span 0.40 eV, or 65% of r²SCAN+rVV10's value. RPBE, without dispersion, has the opposite sign to r²SCAN+rVV10."}, {"quantity": "desorption energy of what leaves", "definition": "The energy of the products apart less that of the path's end. It includes the surface's relaxation afterwards, and no barrier to it was searched for.", "eV": {"r²SCAN+rVV10": 0.02, "HSE06-D3(BJ)": -0.12, "rev-vdW-DF2": -0.12, "RPBE": -1.43, "ωB97M-V": 0.02}, "agreement": "The slab's 4 methods with dispersion lie on both sides of zero, and span 0.14 eV."}], "rate_constants": {"about": "log₁₀ of rates in s⁻¹ over one saddle at one site, by harmonic transition-state theory. Each takes its method's energies, and r²SCAN+rVV10's quantum vibrations of the atoms that the zero-point terms cover, with those under 50 cm⁻¹ raised to that. The spread is that of the methods with dispersion. It isn't the whole error, since tunnelling, other paths, anharmonic motion and the other atoms' entropy are left out. None is given where a barrier is too low for the theory, or from a molecule that the method binds by under 3kT. They haven't been checked against measurements, and aren't rates of growth or etching.", "tables": [{"of": "From the adsorbed complex over the saddle. The molecule can desorb instead, so this doesn't rank gases by how readily they react.", "rates": [{"celsius": 100, "log10_per_second": {"r²SCAN+rVV10": 1.8, "HSE06-D3(BJ)": 1.3, "rev-vdW-DF2": 0.6, "RPBE": null, "ωB97M-V": 0.5}, "spread_in_decades": 1.3}, {"celsius": 200, "log10_per_second": {"r²SCAN+rVV10": 4.1, "HSE06-D3(BJ)": 3.7, "rev-vdW-DF2": 3.1, "RPBE": null, "ωB97M-V": 3.0}, "spread_in_decades": 1.1}, {"celsius": 300, "log10_per_second": {"r²SCAN+rVV10": 5.5, "HSE06-D3(BJ)": 5.2, "rev-vdW-DF2": 4.8, "RPBE": null, "ωB97M-V": 4.7}, "spread_in_decades": 0.8}, {"celsius": 400, "log10_per_second": {"r²SCAN+rVV10": 6.6, "HSE06-D3(BJ)": 6.3, "rev-vdW-DF2": 5.9, "RPBE": null, "ωB97M-V": 5.8}, "spread_in_decades": 0.8}]}]}, "states": {"about": "All of these are r²SCAN+rVV10's, unless a key names another method. An atom's number is its place in the cell, and a bonded neighbour is any atom within about 1.3 times the sum of the covalent radii, which at a saddle can be a mere contact. Energies count from the surface before the step, with any arriving gas far away. An imaginary wavenumber is from DFT's curvature along a direction that the optimiser's model gave, so its size is a lower limit. Stiff vibrations are the harmonic ones above 1300 cm⁻¹, of the atoms around the reacting bonds alone. A slab's gap and edges are those of the whole thin slab at its k-points, surface states and underside included, so they aren't the material's own. Where a molecule has no bound empty level, its LUMO is a state of its box. The dipole is the whole cell's, and is positive where its positive end is on top.", "in_order": [{"state": "the surface before the step", "is": "a minimum", "lengths_Å": {"N143–H147": 1.01}, "stiff_vibrations_per_cm": [1532, 1537, 3524, 3525, 3624, 3625], "bonded_neighbours_Å": {"N134": "H140 1.01, H137 1.01, Si86 1.73", "N143": "H149 1.01, H147 1.01, Si89 1.73", "H147": "N143 1.01"}, "bader_charges_e": {"N134": -1.57, "N143": -1.57, "H147": 0.36}, "gap_eV": {"r²SCAN+rVV10": 3.73, "HSE06-D3(BJ)": 4.21}, "band_edges_from_the_vacuum_eV": {"r²SCAN+rVV10": {"highest_filled": -4.25, "lowest_empty": -0.52}, "HSE06-D3(BJ)": {"highest_filled": -4.84, "lowest_empty": -0.63}}, "dipole_e_Å": 0.76}, {"state": "the arriving gas", "is": "a molecule of WC₁₂H₃₀N₄", "lengths_Å": {"W160–N199": 1.96}, "bonded_neighbours_Å": {"W160": "N179 1.77, N165 1.77, N199 1.96, N190 1.97", "N199": "C200 1.45, C198 1.45, W160 1.96"}, "bader_charges_e": {"W160": 2.5, "N199": -1.22}, "homo_lumo_gap_eV": {"r²SCAN+rVV10": 4.03, "HSE06-D3(BJ)": 4.63}}, {"state": "the adsorbed complex", "is": "a minimum off the path, the lowest that was found with the gas whole, which may lie at another site", "energy_eV": -0.83, "lengths_Å": {"W160–N199": 1.96, "H197–H159": 2.19, "H172–N143": 2.67}, "stiff_vibrations_per_cm": [1535, 1542, 3493, 3519, 3597, 3619], "bonded_neighbours_Å": {"N143": "H149 1.01, H147 1.01, Si89 1.73", "H159": "N153 1.01", "W160": "N165 1.77, N179 1.77, N199 1.96, N190 1.97", "H172": "C164 1.09", "H197": "C191 1.10", "N199": "C198 1.45, C200 1.45, W160 1.96"}, "bader_charges_e": {"N143": -1.58, "H159": 0.4, "W160": 2.49, "H172": 0.02, "H197": 0.0, "N199": -1.22, "sum over the atoms from the gas": -0.01}, "gap_eV": {"r²SCAN+rVV10": 3.4, "HSE06-D3(BJ)": 3.93}, "dipole_e_Å": 0.82}, {"state": "the path's start", "is": "a minimum", "energy_eV": -0.52, "lengths_Å": {"H147–N199": 2.19, "W160–N143": 2.41, "N143–H147": 1.02, "W160–N134": 4.11, "W160–N199": 2.08}}, {"state": "the saddle", "is": "a saddle", "energy_eV": 0.07, "lengths_Å": {"H147–N199": 1.26, "W160–N143": 2.29, "N143–H147": 1.34, "W160–N134": 4.17, "W160–N199": 2.2}, "angles_deg": {"N143–H147–N199": 140, "W160–N199–H147": 77, "H147–N143–W160": 72, "N199–W160–N143": 66}, "imaginary_wavenumber_per_cm": 1252, "stiff_vibrations_per_cm": [1545, 1550, 1735, 3383, 3474, 3627], "bonded_neighbours_Å": {"N134": "H140 1.01, H137 1.01, Si86 1.72", "N143": "H149 1.02, H147 1.34, Si89 1.75, W160 2.29", "H147": "N199 1.26, N143 1.34", "W160": "N179 1.76, N165 1.77, N190 2.02, N199 2.20, N143 2.29", "N199": "H147 1.26, C198 1.46, C200 1.46, W160 2.20"}, "bader_charges_e": {"N134": -1.61, "N143": -1.72, "H147": 0.49, "W160": 2.51, "N199": -1.19}, "gap_eV": {"r²SCAN+rVV10": 3.21, "HSE06-D3(BJ)": 3.96}, "dipole_e_Å": 0.85}, {"state": "the path's end", "is": "a minimum", "energy_eV": -0.62, "lengths_Å": {"H147–N199": 1.02, "W160–N143": 2.08, "N143–H147": 2.59, "W160–N134": 4.09, "W160–N199": 2.39}, "stiff_vibrations_per_cm": [1448, 1543, 3382, 3461, 3472, 3622], "bonded_neighbours_Å": {"N134": "H140 1.01, H137 1.01, Si86 1.72", "N143": "H149 1.02, Si89 1.74, W160 2.08", "H147": "N199 1.02", "W160": "N179 1.78, N165 1.78, N190 2.01, N143 2.08, N199 2.39", "N199": "H147 1.02, C198 1.46, C200 1.47, W160 2.39"}, "bader_charges_e": {"N134": -1.6, "N143": -1.75, "H147": 0.38, "W160": 2.56, "N199": -1.08}, "gap_eV": {"r²SCAN+rVV10": 3.14, "HSE06-D3(BJ)": 4.04}, "dipole_e_Å": 0.75}, {"state": "the surface after the step", "is": "a minimum", "lengths_Å": {"W160–N143": 1.98, "W160–N134": 4.1}, "stiff_vibrations_per_cm": [1539, 3327, 3483, 3606], "bonded_neighbours_Å": {"N134": "H140 1.01, H137 1.01, Si86 1.73", "N143": "H149 1.03, Si89 1.74, W160 1.98", "W160": "N179 1.76, N165 1.78, N190 1.96, N143 1.98"}, "bader_charges_e": {"N134": -1.58, "N143": -1.73, "W160": 2.51}, "gap_eV": {"r²SCAN+rVV10": 3.47, "HSE06-D3(BJ)": 4.05}, "band_edges_from_the_vacuum_eV": {"r²SCAN+rVV10": {"highest_filled": -4.26, "lowest_empty": -0.79}, "HSE06-D3(BJ)": {"highest_filled": -4.85, "lowest_empty": -0.81}}, "dipole_e_Å": 0.75}, {"state": "the leaving gas", "is": "a molecule of C₂H₇N", "lengths_Å": {"H147–N199": 1.01}, "stiff_vibrations_per_cm": [1477, 3516], "bonded_neighbours_Å": {"H147": "N199 1.01", "N199": "H147 1.01, C198 1.45, C200 1.45"}, "bader_charges_e": {"H147": 0.34, "N199": -1.03}, "homo_lumo_gap_eV": {"r²SCAN+rVV10": 5.15, "HSE06-D3(BJ)": 5.61}}]}, "structures": {"about": "Positions in Å of the reacting groups and the atoms that hold them, with the vacuum along +z. The slab is periodic in its plane, so two bonded atoms may be printed a cell apart. The minima and saddles are r²SCAN+rVV10's.", "the path's start": "Si86 1.54 9.79 13.02; Si89 3.87 11.60 13.01; N134 2.16 9.00 14.41; H137 2.22 9.59 15.23; H140 1.84 8.06 14.63; N143 4.40 12.41 14.51; H147 4.15 13.40 14.44; H149 5.42 12.40 14.48; W160 3.66 12.01 16.77; C161 -0.13 10.14 16.84; C162 1.11 10.52 17.67; C163 1.67 9.25 18.31; C164 0.69 11.51 18.76; N165 2.12 11.11 16.80; H166 0.15 9.44 16.04; H167 -0.59 11.01 16.38; H168 -0.87 9.66 17.48; H169 2.57 9.48 18.88; H170 0.93 8.80 18.98; H171 1.93 8.51 17.55; H172 0.26 12.41 18.32; H173 1.56 11.79 19.35; H174 -0.05 11.05 19.42; C175 5.92 13.18 19.84; C176 4.47 12.65 19.79; C177 4.37 11.38 20.64; C178 3.55 13.73 20.39; N179 4.10 12.36 18.44; H180 6.62 12.41 19.52; H181 6.02 14.05 19.19; H182 6.18 13.48 20.86; H183 3.35 11.00 20.64; H184 5.03 10.60 20.24; H185 4.67 11.58 21.67; H186 3.65 14.66 19.84; H187 3.82 13.91 21.43; H188 2.51 13.41 20.35; C189 4.99 9.35 17.13; N190 5.14 10.62 16.45; C191 6.46 11.17 16.74; H192 4.94 9.45 18.23; H193 4.08 8.85 16.80; H194 5.83 8.69 16.90; H195 6.65 11.22 17.82; H196 6.56 12.19 16.35; H197 7.25 10.56 16.29; C198 2.00 14.48 17.05; N199 3.14 13.97 16.31; C200 4.27 14.88 16.48; H201 1.10 13.94 16.78; H202 1.85 15.54 16.83; H203 2.13 14.39 18.14; H204 5.18 14.49 16.00; H205 4.52 15.04 17.54; H206 4.06 15.85 16.01", "the saddle": "Si86 1.55 9.80 13.02; Si89 3.90 11.61 13.08; N134 2.12 8.99 14.43; H137 2.25 9.57 15.25; H140 1.81 8.05 14.64; N143 4.35 12.39 14.58; H147 3.62 13.38 15.13; H149 5.31 12.72 14.46; W160 4.02 11.85 16.78; C161 0.11 10.54 17.15; C162 1.47 10.44 17.84; C163 1.78 8.97 18.13; C164 1.43 11.21 19.16; N165 2.50 10.97 16.96; H166 0.13 10.08 16.17; H167 -0.19 11.59 17.03; H168 -0.66 10.05 17.75; H169 2.74 8.87 18.64; H170 1.00 8.54 18.76; H171 1.83 8.39 17.20; H172 1.21 12.27 18.98; H173 2.39 11.15 19.67; H174 0.66 10.81 19.82; C175 6.38 13.59 19.48; C176 5.04 12.84 19.65; C177 5.27 11.62 20.55; C178 4.02 13.78 20.30; N179 4.56 12.40 18.37; H180 7.13 12.93 19.03; H181 6.25 14.46 18.83; H182 6.74 13.93 20.45; H183 4.34 11.06 20.69; H184 6.00 10.95 20.10; H185 5.63 11.93 21.53; H186 3.87 14.67 19.69; H187 4.37 14.09 21.29; H188 3.06 13.27 20.42; C189 5.25 9.14 17.19; N190 5.42 10.42 16.53; C191 6.75 10.95 16.78; H192 5.21 9.24 18.29; H193 4.34 8.66 16.85; H194 6.09 8.47 16.96; H195 6.97 11.02 17.85; H196 6.85 11.96 16.35; H197 7.52 10.33 16.31; C198 2.15 14.32 16.89; N199 3.39 13.89 16.25; C200 4.43 14.90 16.44; H201 1.32 13.69 16.56; H202 1.92 15.36 16.64; H203 2.23 14.25 17.98; H204 5.37 14.55 16.00; H205 4.60 15.10 17.50; H206 4.16 15.83 15.94", "the path's end": "Si86 1.55 9.80 13.03; Si89 3.92 11.60 13.09; N134 2.10 9.00 14.44; H137 2.18 9.59 15.26; H140 1.78 8.06 14.65; N143 4.39 12.37 14.57; H147 2.54 13.99 15.36; H149 5.34 12.73 14.45; W160 4.00 11.93 16.56; C161 0.06 10.89 17.32; C162 1.46 10.65 17.89; C163 1.63 9.14 18.12; C164 1.61 11.37 19.24; N165 2.47 11.10 16.95; H166 -0.05 10.41 16.35; H167 -0.15 11.96 17.21; H168 -0.69 10.48 17.99; H169 2.59 8.92 18.58; H170 0.84 8.79 18.79; H171 1.56 8.59 17.18; H172 1.46 12.44 19.12; H173 2.61 11.20 19.64; H174 0.87 10.99 19.95; C175 6.72 13.81 18.85; C176 5.36 13.18 19.19; C177 5.56 12.02 20.18; C178 4.48 14.23 19.88; N179 4.74 12.70 17.98; H180 7.38 13.07 18.39; H181 6.60 14.64 18.15; H182 7.20 14.19 19.75; H183 4.60 11.56 20.42; H184 6.21 11.25 19.76; H185 6.02 12.39 21.10; H186 4.33 15.10 19.24; H187 4.94 14.56 20.81; H188 3.50 13.80 20.11; C189 4.93 9.04 17.10; N190 5.25 10.34 16.56; C191 6.62 10.71 16.84; H192 4.92 9.03 18.20; H193 3.96 8.70 16.74; H194 5.68 8.30 16.78; H195 6.79 10.89 17.91; H196 6.89 11.63 16.31; H197 7.32 9.94 16.51; C198 1.94 14.45 17.24; N199 2.97 14.06 16.27; C200 4.04 15.07 16.21; H201 1.11 13.74 17.19; H202 1.55 15.45 17.03; H203 2.36 14.43 18.24; H204 4.69 14.86 15.36; H205 4.63 15.01 17.12; H206 3.63 16.07 16.08"}, "run_times": ["search for the step's paths with the learned potential PET-MAD and D3(BJ) (206 atoms): 15,631 s on 16 vCPUs (AMD EPYC).", "first guesses at the step's saddles with the learned potential PET-MAD and D3(BJ) (206 atoms): 1,216 s on 16 vCPUs (AMD EPYC).", "searches for saddles and their ends with a learned potential, and not DFT, 3 runs (206 atoms): 38 to 523 s each on one shared H100.", "turning groups about their bonds, with no energies: 5 s on 4 vCPUs (AMD EPYC).", "relaxations with a learned potential, and not DFT, 2 runs (196 to 206 atoms): 31 to 62 s each on one shared H100.", "checks of the proposed structures with the learned potential PET-MAD and D3(BJ), 2 runs (206 atoms): 172 to 1,220 s each on 8 vCPUs (AMD EPYC).", "r²SCAN+rVV10 relaxation in our DFT code, with the learned potential PET-MAD choosing the steps, 11 runs (159 to 206 atoms): 35 to 268 s each on 16 vCPUs (AMD EPYC, Intel Xeon).", "r²SCAN+rVV10 single point in our DFT code, with a search for lower electronic states, 14 runs (159 to 206 atoms): 53 to 312 s each on 16 vCPUs (AMD EPYC, Intel Xeon).", "r²SCAN+rVV10 relaxation of a molecule in our DFT code, with the learned potential PET-MAD choosing the steps (47 atoms): 173 s on 16 vCPUs (Intel Xeon).", "r²SCAN+rVV10 single point of a molecule in our DFT code, with a search for lower electronic states (47 atoms): 53 s on 16 vCPUs (AMD EPYC).", "r²SCAN+rVV10 search for saddles and their ends in our DFT code, with the learned potential PET-MAD choosing the steps (206 atoms): 1,032 s on 16 vCPUs (AMD EPYC).", "search for the lowest product with the learned potential PET-MAD and D3(BJ) (206 atoms): 1,893 s on 16 vCPUs (AMD EPYC).", "r²SCAN+rVV10 relaxation of a molecule in our DFT code, with the learned potential PET-MAD choosing the steps, 2 runs (10 atoms): 27 to 41 s each on 8 vCPUs (AMD EPYC, Intel Xeon).", "r²SCAN+rVV10 single point of a molecule in our DFT code, with a search for lower electronic states, 2 runs (10 atoms): 24 to 49 s each on 8 vCPUs (AMD EPYC, Intel Xeon).", "rev-vdW-DF2 single point in our DFT code, with a search for lower electronic states, 2 runs (159 to 196 atoms): 37 to 82 s each on 16 vCPUs (AMD EPYC, Intel Xeon).", "RPBE single point in our DFT code, with a search for lower electronic states, 2 runs (159 to 196 atoms): 23 to 38 s each on 16 vCPUs (AMD EPYC).", "HSE06-D3(BJ) single point in our DFT code, with a search for lower electronic states (196 atoms): 190 s on 16 vCPUs (AMD EPYC).", "ωB97M-V single point in our DFT code, with a search for lower electronic states (196 atoms): 1,353 s on 16 vCPUs (Intel Xeon).", "rev-vdW-DF2 single point of a molecule in our DFT code, with a search for lower electronic states (47 atoms): 23 s on 16 vCPUs (AMD EPYC).", "RPBE single point of a molecule in our DFT code, with a search for lower electronic states (47 atoms): 26 s on 16 vCPUs (Intel Xeon).", "HSE06-D3(BJ) single point of a molecule in our DFT code, with a search for lower electronic states (47 atoms): 61 s on 16 vCPUs (AMD EPYC).", "ωB97M-V single point of a molecule in our DFT code, with a search for lower electronic states (47 atoms): 467 s on 16 vCPUs (Intel Xeon).", "rev-vdW-DF2 single point of a molecule in our DFT code, with a search for lower electronic states (10 atoms): 24 s on 8 vCPUs (AMD EPYC).", "RPBE single point of a molecule in our DFT code, with a search for lower electronic states (10 atoms): 21 s on 8 vCPUs (AMD EPYC).", "HSE06-D3(BJ) single point of a molecule in our DFT code, with a search for lower electronic states (10 atoms): 24 s on 8 vCPUs (AMD EPYC).", "ωB97M-V single point of a molecule in our DFT code, with a search for lower electronic states (10 atoms): 56 s on 8 vCPUs (AMD EPYC).", "HSE06-D3(BJ) single point in our DFT code, with a search for lower electronic states (159 atoms): 14 s on one H200.", "ωB97M-V single point in our DFT code, with a search for lower electronic states (159 atoms): 23 s on one H200.", "rev-vdW-DF2 single points on 4 structures in our DFT code, with a search for lower electronic states (206 atoms): 489 s on 16 vCPUs (Intel Xeon).", "RPBE single points on 4 structures in our DFT code, with a search for lower electronic states (206 atoms): 771 s on 16 vCPUs (Intel Xeon).", "HSE06-D3(BJ) single points on 4 structures in our DFT code, with a search for lower electronic states (206 atoms): 836 s on 16 vCPUs (AMD EPYC).", "ωB97M-V single points on 4 structures in our DFT code, with a search for lower electronic states (206 atoms): 3,534 s on 16 vCPUs (AMD EPYC).", "r²SCAN+rVV10 force constants by finite differences in our DFT code, 6 runs (47 to 206 atoms): 534 to 1,271 s each on 16 vCPUs (AMD EPYC, Intel Xeon 6975P-C, Intel Xeon Platinum 8488C).", "r²SCAN+rVV10 force constants by finite differences in our DFT code (10 atoms): 82 s on 8 vCPUs (AMD EPYC)."]}